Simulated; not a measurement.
{"formula": "Ca2PbGeCl8", "space_group": "P2/m", "property": "spin–orbit splittings at the band edges", "method": {"name": "r²SCAN with spin–orbit coupling", "program": "dft", "known_error": "In our tests on 11 semiconductors with no atom heavier than tellurium, r²SCAN's split-off energies were typically 5% under the measured ones (in Carrier and Wei, arXiv:cond-mat/0403409), while its gaps are usually too narrow, and its spin splittings have had only one test against measurement (Sakano et al., arXiv:1205.3005)."}, "notes": ["The bands, and so the gap, were made self-consistent with spin–orbit coupling, with no atom moved.", "The crystal has an inversion, which with time reversal keeps every level twofold, so no band's spins are split.", "Coordinates of k are in the reciprocal axes of the conventional cell.", "The remaining notes are on the crystal's structure and ground state.", "Without spin–orbit coupling, the gap in r²SCAN+rVV10 of a halide of Tl or Pb is typically about 10% too narrow.", "With spin–orbit coupling a gap in r²SCAN+rVV10 is usually too narrow, so it needn't be nearer the real one than the gap without."], "values": {"r²SCAN_gap_without_the_coupling_eV": 3.56, "r²SCAN_gap_with_the_coupling_eV": 3.18, "valence_top_at": "zone-boundary point k = (0.5, 0, 0)", "conduction_bottom_at": "zone-boundary point k = (0.5, 0, 0)", "valence_spin_splitting_meV": 0, "valence_spin_splitting_coefficient_α_eV_Å": 0, "conduction_spin_splitting_meV": 0, "conduction_spin_splitting_coefficient_α_eV_Å": 0}, "structure": {"cell": {"a": 6.202, "b": 8.291, "c": 6.491, "beta": 90.1}, "sites": [["Ca", "2i", 0, 0.2566, 0], ["Pb", "1g", 0.5, 0, 0.5], ["Ge", "1h", 0.5, 0.5, 0.5], ["Cl", "2m", 0.236, 0, 0.1386], ["Cl", "2n", 0.2462, 0.5, 0.1617], ["Cl", "4o", 0.2524, 0.2675, 0.6558]], "relaxed_in": "r²SCAN+rVV10", "starting_structure": "a calculated one from the Alexandria database"}, "ground_state": {"method": "r²SCAN+rVV10", "program": "dft", "energy_above_hull_meV_per_atom": 56, "magnetic_order": "none"}, "notes_on_the_results": {"notes": ["Without the coupling, neither edge is a threefold level that lies clear of the other bands, so no split-off energy is given."]}, "run_times": {"this_property": ["r²SCAN single point, 2 runs (12 atoms): 14 s (36 k-points) and 27 s (108 k-points) on 4 vCPUs (Intel Xeon).", "r²SCAN single point with band energies (12 atoms, 36 k-points, bands at 75 k-points): 20 s on 16 vCPUs (Intel Xeon).", "r²SCAN single point with band energies (12 atoms, 36 k-points, bands at 5 k-points): 9 s on 4 vCPUs (Intel Xeon).", "r²SCAN+SOC single point with band energies (12 atoms, 36 k-points, with a search for the band edges over many further k-points): 22 s on 16 vCPUs (Intel Xeon).", "Together these used 15 vCPU-minutes."]}}